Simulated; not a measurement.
{"material": "amorphous SiO₂/largely crystalline HfO₂ with an oxide layer of 50% Dy and 50% La, at 3.6×10¹⁴ cations/cm²", "family": "thinner and thicker dipole layers between amorphous silica and largely crystalline hafnia", "design": {"dopant": "La", "codopant": "Dy", "share": 50, "cations": 4}, "added_cations_1e14_per_cm2": {"Dy": 1.81, "La": 1.81}, "method": "Learned potentials made this structure. NEP89 quenched the two films, and PET-MAD relaxed them, and then, with every mass set to 25 u, melted the middle of the stack at 5000 K, held it at 3200 K for 4.5 ps, cooled it to 1400 K in 9 ps and then to 100 K, and relaxed it. r²SCAN in our DFT code at 500 eV (PAW, Γ point, dipole correction) then relaxed it for up to 12 steps, towards 0.12 eV/Å. Atoms tagged 0 stayed where the potentials put them, and those tagged 2 moved as one body. The undoped stacks' and crystalline oxides' values were calculated beforehand in our DFT code, with the same PAW files. A threshold shift is the vacuum step of a blank, which is the same stack with a layer of HfO₂, less this stack's. The learned potential is poor for open 4f shells, so it melted Y in place of Dy, and only the DFT relaxation tells the two apart. There Dy is trivalent, with its 4f electrons held in the core, so their levels are left out of the gap. The blank's layer has as many cations as this one. What HSE06 adds to the blank is taken from a blank with eight. No cell was tested for whether bonds still join the silica to the hafnia.", "check_against_measurements": "At this dose the method failed its check. With La, Al and Y, mean shifts from the blank were 0.165 V off, where predicting no shift gives 0.166, though the three came out in the measured order. From the stack with no layer, which wasn't the check's zero, they were 0.05 V off. The measured values were interpolated or scaled from other doses, and the other elements and quantities are unchecked at this one. Measured with Dy alone, in other stacks: about −0.25 V from a 1 nm cap, of which an unknown share reached the interface (Van Elshocht et al., Journal of Vacuum Science and Technology B 27, 209, 2009). Measured with La alone, in other stacks: −55 mV for each 10¹⁴/cm² (Suarez-Segovia et al., IEEE Electron Device Letters), and −0.35 V from a cap of unknown dose (Sato et al., VLSI Symposium 2008).", "limits": "There is no silicon channel, gate metal or fixed charge, and the layer was put at the interface by hand. The potentials have no explicit long-range electrostatics. PET-MAD's energies favour large dipoles more than r²SCAN's do, so it probably exaggerates differences between layers. The slab's free faces can set its gap. The melt's height is fixed by an assumed volume for each oxide, which the added thickness mostly repeats.", "note": "This is one small glass. Its step scatters from glass to glass by 0.6 to 1.2 V, depending on the layer, so only the mean of many is a prediction. A state's shares are as our DFT code divides it among the atoms, and another division would give other shares.", "caution": "Some of these results are doubtful; see the notes after them.", "zero_of_the_shifts": "The blank only adds HfO₂ to HfO₂, which should shift nothing, yet its vacuum step lies 0.21 ± 0.05 V from that of the stack with no layer, for an unknown cause. So the zero of these shifts is unsure by about that much, and those from the blank were mostly more negative than the measured ones.", "threshold_shift_of_all_cells_V": {"mean": -0.312, "standard_error": 0.072, "cells": 128, "mean_from_the_stack_with_no_layer": -0.099}, "r2SCAN": {"vacuum_step_hafnia_less_silica_eV": -1.557, "slab_gap_eV": 3.876, "highest_filled_state_shares": {"O": 0.94, "Si": 0.0, "Hf": 0.05, "La": 0.0, "Dy": 0.0}, "lowest_empty_state_shares": {"O": 0.39, "Si": 0.0, "Hf": 0.6, "La": 0.0, "Dy": 0.0}, "threshold_shift_V": 0.893, "largest_force_left_eV_per_angstrom": 0.587, "dopants": {"Dy": {"effective_coordination_number": 5.54, "oxygen_bond_angstrom": 2.27, "share_of_its_oxygens_on_Si": 0.31, "share_of_its_oxygens_on_Hf": 0.77}, "La": {"effective_coordination_number": 5.11, "oxygen_bond_angstrom": 2.39, "share_of_its_oxygens_on_Si": 0.3, "share_of_its_oxygens_on_Hf": 0.9}}, "Si_O_Si_bridges": 44, "oxygens_on_one_Si": 8, "O_O_bonds": 0}, "structure_from_the_learned_potentials": {"cell_angstrom": [10.5, 10.5, 28.0], "elements": "O Si Si O Si Si O O O O O O O O Si Si O Si O O Si O Si O O O O O O O O O Si Si Si Si O Si O O O O O O O O O Si Si Si O O Si O Si Si Si O O Si O Si O O O O O O O O Si O O O O Hf O Hf Hf O O Hf O O Hf O O O O O O O O O Hf O O O O Hf Hf O Hf Hf Hf O O Hf O Hf O O Hf Hf Hf O Hf O Hf Hf O Hf O O O O O O O O O O O O Hf O O Hf O O Hf Hf O O O La O O La O O Dy Dy O", "tags": "0011110101001001111010101000011110000011100111111000010001011110000010012121122121112112222211121212122112222122222112121111111221211112222112121111111111", "positions_angstrom": [[3.792, 8.636, 7.709], [7.759, 6.128, 5.976], [9.703, 1.091, 9.44], [6.998, 0.694, 13.44], [0.032, 8.715, 8.998], [2.166, 9.42, 11.169], [2.529, 9.743, 5.78], [4.099, 5.206, 9.935], [0.84, 8.974, 7.583], [9.673, 7.332, 9.085], [9.82, 1.981, 8.111], [0.315, 0.647, 6.091], [1.131, 8.67, 10.173], [5.934, 2.507, 5.685], [5.158, 8.145, 8.45], [5.922, 0.398, 12.25], [8.258, 3.761, 11.88], [3.157, 1.152, 9.133], [3.175, 5.021, 12.566], [5.305, 6.587, 8.068], [1.137, 2.046, 13.711], [7.894, 6.068, 7.587], [4.454, 5.226, 11.534], [7.062, 10.428, 5.64], [6.504, 3.126, 9.678], [6.581, 5.103, 5.528], [7.075, 1.338, 7.838], [5.059, 8.904, 5.402], [7.426, 7.683, 5.567], [5.198, 8.426, 9.993], [4.452, 3.28, 14.957], [6.149, 0.742, 10.608], [7.966, 3.436, 10.308], [0.003, 4.905, 6.115], [1.467, 10.311, 6.864], [2.9, 5.617, 5.909], [6.392, 8.9, 7.707], [5.436, 4.038, 5.993], [2.068, 2.051, 12.319], [5.217, 6.623, 11.902], [10.108, 2.315, 13.247], [0.161, 3.307, 5.961], [8.515, 2.015, 5.789], [5.259, 3.898, 11.986], [1.324, 0.899, 14.812], [3.053, 10.492, 10.272], [2.66, 2.57, 9.866], [9.775, 3.729, 12.452], [6.106, 1.598, 9.174], [7.073, 1.446, 6.219], [10.377, 5.223, 7.714], [4.625, 1.343, 8.417], [3.629, 8.592, 6.073], [8.661, 4.74, 9.616], [6.535, 8.962, 6.068], [9.963, 1.967, 6.491], [4.356, 5.309, 8.332], [0.413, 3.733, 11.227], [9.2, 5.596, 5.394], [1.387, 2.475, 10.872], [5.666, 9.275, 12.35], [4.854, 8.159, 11.537], [9.516, 10.001, 9.193], [1.372, 5.433, 5.441], [4.016, 4.548, 5.322], [2.956, 5.472, 7.534], [5.168, 4.098, 7.608], [2.117, 0.875, 7.938], [8.6, 1.923, 10.244], [3.246, 7.139, 5.501], [9.157, 5.873, 8.566], [4.576, 1.174, 12.733], [4.314, 7.525, 22.678], [6.061, 9.509, 16.744], [0.817, 10.339, 22.633], [6.26, 0.127, 18.513], [4.292, 9.603, 18.859], [0.816, 3.719, 21.143], [4.317, 8.971, 21.156], [9.874, 4.915, 13.534], [6.068, 5.134, 20.662], [2.429, 5.268, 18.57], [6.065, 4.405, 16.905], [5.628, 7.061, 17.763], [4.315, 3.718, 21.146], [7.825, 3.965, 19.089], [1.816, 3.37, 14.379], [6.068, 10.384, 20.672], [0.815, 5.084, 22.618], [7.814, 10.338, 22.633], [7.818, 5.085, 22.618], [2.566, 5.133, 20.662], [0.567, 6.336, 18.356], [9.772, 4.356, 16.633], [2.411, 0.139, 18.587], [7.813, 2.281, 22.674], [2.903, 7.004, 17.677], [7.813, 7.525, 22.677], [1.155, 7.54, 15.319], [6.065, 6.38, 22.248], [8.6, 4.836, 15.087], [4.314, 2.279, 22.676], [0.816, 8.972, 21.159], [3.907, 2.991, 13.133], [7.242, 1.351, 15.364], [2.566, 2.604, 20.861], [9.566, 7.858, 20.867], [7.816, 8.972, 21.157], [9.564, 10.384, 20.677], [6.314, 5.342, 18.557], [6.065, 7.858, 20.866], [2.565, 10.385, 20.674], [9.565, 6.379, 22.248], [9.564, 1.137, 22.258], [2.565, 6.38, 22.248], [1.476, 9.894, 12.52], [9.517, 4.962, 18.564], [0.816, 2.281, 22.673], [9.345, 0.041, 18.366], [6.065, 1.133, 22.255], [0.871, 3.893, 18.972], [0.937, 7.999, 17.324], [9.663, 8.863, 17.114], [7.811, 6.54, 15.295], [2.682, 4.375, 16.785], [8.124, 6.343, 18.277], [7.837, 1.209, 18.87], [9.565, 2.606, 20.863], [4.32, 10.337, 22.63], [5.855, 1.565, 16.919], [4.317, 5.084, 22.619], [2.433, 9.522, 16.856], [8.766, 0.775, 16.426], [0.95, 9.148, 19.057], [4.337, 8.361, 17.004], [9.566, 5.133, 20.661], [6.064, 2.605, 20.862], [7.814, 3.72, 21.144], [2.566, 7.859, 20.866], [4.317, 4.25, 18.916], [4.553, 3.143, 16.939], [2.566, 1.135, 22.256], [7.693, 9.184, 18.94], [0.816, 7.525, 22.677], [3.133, 1.778, 17.7], [2.642, 5.806, 14.824], [7.623, 3.162, 14.901], [0.587, 1.076, 18.324], [0.984, 2.602, 16.7], [3.251, 8.309, 11.753], [3.858, 7.92, 15.105], [7.656, 7.938, 16.893], [2.171, 9.333, 14.476], [0.535, 1.215, 10.357]]}, "structure_after_r2SCAN": {"cell_angstrom": [10.5, 10.5, 28.0], "elements": "O Si Si O Si Si O O O O O O O O Si Si O Si O O Si O Si O O O O O O O O O Si Si Si Si O Si O O O O O O O O O Si Si Si O O Si O Si Si Si O O Si O Si O O O O O O O O Si O O O O Hf O Hf Hf O O Hf O O Hf O O O O O O O O O Hf O O O O Hf Hf O Hf Hf Hf O O Hf O Hf O O Hf Hf Hf O Hf O Hf Hf O Hf O O O O O O O O O O O O Hf O O Hf O O Hf Hf O O O La O O La O O Dy Dy O", "tags": "0011110101001001111010101000011110000011100111111000010001011110000010012121122121112112222211121212122112222122222112121111111221211112222112121111111111", "positions_angstrom": [[3.792, 8.636, 7.709], [7.759, 6.128, 5.976], [9.727, 1.102, 9.452], [7.121, 0.884, 13.26], [0.072, 8.71, 9.017], [2.199, 9.482, 11.147], [2.529, 9.743, 5.78], [4.102, 5.268, 9.917], [0.84, 8.974, 7.583], [9.698, 7.333, 9.083], [9.82, 1.981, 8.111], [0.315, 0.647, 6.091], [1.192, 8.655, 10.188], [5.934, 2.507, 5.685], [5.158, 8.145, 8.45], [5.944, 0.492, 12.24], [8.287, 3.744, 11.855], [3.159, 1.182, 9.11], [3.291, 5.136, 12.483], [5.305, 6.587, 8.068], [1.294, 2.257, 13.64], [7.894, 6.068, 7.587], [4.549, 5.297, 11.466], [7.062, 10.428, 5.64], [6.532, 3.159, 9.63], [6.581, 5.103, 5.528], [7.075, 1.338, 7.838], [5.059, 8.904, 5.402], [7.426, 7.683, 5.567], [5.14, 8.452, 9.986], [4.805, 3.637, 14.767], [6.058, 0.839, 10.609], [7.991, 3.425, 10.296], [0.003, 4.905, 6.115], [1.467, 10.311, 6.864], [2.9, 5.617, 5.909], [6.392, 8.9, 7.707], [5.436, 4.038, 5.993], [2.166, 2.203, 12.218], [5.284, 6.702, 11.918], [10.245, 2.477, 13.272], [0.161, 3.307, 5.961], [8.515, 2.015, 5.789], [5.334, 3.942, 11.862], [1.65, 1.176, 14.745], [3.103, 10.506, 10.231], [2.669, 2.625, 9.777], [9.791, 3.854, 12.454], [6.097, 1.638, 9.151], [7.073, 1.446, 6.219], [10.377, 5.223, 7.714], [4.625, 1.343, 8.417], [3.629, 8.592, 6.073], [8.669, 4.743, 9.611], [6.535, 8.962, 6.068], [9.963, 1.967, 6.491], [4.356, 5.309, 8.332], [0.417, 3.825, 11.187], [9.2, 5.596, 5.394], [1.405, 2.588, 10.809], [5.782, 9.358, 12.312], [4.925, 8.249, 11.552], [9.576, 10.004, 9.237], [1.372, 5.433, 5.441], [4.016, 4.548, 5.322], [2.956, 5.472, 7.534], [5.168, 4.098, 7.608], [2.117, 0.875, 7.938], [8.571, 1.886, 10.226], [3.246, 7.139, 5.501], [9.157, 5.873, 8.566], [4.552, 1.128, 12.903], [4.969, 8.22, 22.357], [6.653, 10.215, 16.318], [1.472, 11.034, 22.312], [6.965, 0.776, 18.244], [4.969, 10.269, 18.569], [1.471, 4.414, 20.822], [4.972, 9.666, 20.835], [9.852, 5.085, 13.459], [6.723, 5.829, 20.341], [3.076, 5.962, 18.26], [6.759, 5.074, 16.504], [6.334, 7.75, 17.438], [4.97, 4.413, 20.825], [8.445, 4.662, 18.778], [2.082, 3.589, 14.199], [6.723, 11.079, 20.351], [1.47, 5.779, 22.297], [8.469, 11.033, 22.312], [8.473, 5.78, 22.298], [3.221, 5.828, 20.342], [1.228, 6.94, 17.885], [10.139, 4.79, 16.421], [3.069, 0.774, 18.256], [8.468, 2.976, 22.353], [3.602, 7.708, 17.5], [8.468, 8.22, 22.356], [1.907, 8.147, 15.004], [6.72, 7.075, 21.927], [8.66, 5.2, 15.112], [4.969, 2.974, 22.356], [1.471, 9.667, 20.838], [4.014, 3.129, 13.104], [7.546, 1.598, 15.134], [3.222, 3.299, 20.54], [10.221, 8.553, 20.546], [8.471, 9.666, 20.836], [10.22, 11.079, 20.356], [6.976, 6.029, 18.222], [6.72, 8.552, 20.544], [3.22, 11.08, 20.353], [10.22, 7.074, 21.928], [10.219, 1.832, 21.936], [3.22, 7.075, 21.927], [1.554, 10.129, 12.44], [10.144, 5.655, 18.242], [1.471, 2.976, 22.352], [9.99, 0.58, 18.052], [6.72, 1.828, 21.934], [1.515, 4.579, 18.674], [1.651, 8.653, 16.967], [10.35, 9.376, 16.833], [8.248, 7.085, 14.993], [3.327, 5.079, 16.476], [8.768, 7.016, 17.88], [8.546, 1.837, 18.618], [10.22, 3.3, 20.542], [4.975, 11.032, 22.309], [6.404, 2.199, 16.805], [4.972, 5.779, 22.298], [3.163, 10.166, 16.527], [9.06, 0.98, 16.188], [1.619, 9.784, 18.738], [5.011, 9.013, 16.701], [10.222, 5.828, 20.34], [6.719, 3.3, 20.541], [8.469, 4.415, 20.823], [3.221, 8.554, 20.545], [5.005, 4.939, 18.574], [5.168, 3.77, 16.71], [3.221, 1.83, 21.935], [8.335, 9.789, 18.616], [1.471, 8.22, 22.356], [3.729, 2.483, 17.477], [3.37, 6.467, 14.504], [7.908, 3.406, 14.662], [1.208, 1.645, 17.945], [1.575, 3.325, 16.5], [3.33, 8.452, 11.901], [4.581, 8.44, 14.842], [8.317, 8.617, 16.43], [2.918, 9.935, 14.103], [0.561, 1.299, 10.345]]}, "notes_on_the_results": {"known_limit": "Where our DFT code holds a lanthanide's 4f shell in the core, it uses pslibrary's PAW files with an added f projector. That projector was set by agreement with VASP, so a repeat in VASP isn't wholly independent. "}, "run_times": ["melt and quench of 2 cells with the learned potential PET-MAD, 64 runs (154 atoms): 1,974 to 5,751 s each on 4 vCPUs (AMD EPYC, Intel Xeon).", "r²SCAN relaxation in our DFT code, 128 runs (154 atoms): 101 to 719 s each on 16 vCPUs (AMD EPYC, Intel Xeon).", "HSE06 single point in our DFT code, 4 runs (154 atoms): 476 to 935 s each on 16 vCPUs (AMD EPYC, Intel Xeon)."]}